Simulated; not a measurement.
{"formula": "C15H9Br3N2O4S", "space_group": "P-1", "property": "Bader charges", "method": {"name": "r²SCAN+rVV10, with Bader's analysis of the density", "program": "our DFT code", "known_error": "In our tests on over 100 crystals, our DFT code's and VASP's mean charges of an element differed by 0.01 e in the median, and by about 0.3 e at most, in perchlorates, where our DFT code's match a calculation with all the electrons."}, "notes": ["Sites are numbered by element in the order of the structure's list, and are given only where an element's atoms differ by 0.05 e or more.", "A Bader charge is not an oxidation state: in a salt it's usually smaller, and in an alloy it also counts how the atoms share the space.", "Our own script averages the atoms' charges, and gives any maximum of the density on a bond between two like atoms of a non-metal or metalloid to those atoms.", "The remaining notes are on the crystal's structure and ground state.", "In a crystal of molecules, the gap in r²SCAN+rVV10 was typically 35 to 45% narrower than by G₀W₀ in our tests."], "values": {"mean_charges_e": {"C": 0.18, "H": 0.24, "O": -1.3, "N": -1.38, "S": 3.21, "Br": -0.04}, "charges_of_unlike_sites_e": {"C1": 0.52, "C2": 0.08, "C3": 1.47, "C4": -0.07, "C5": 0.39, "C6": -0.1, "C7": -0.09, "C8": 0.65, "C9": 0.06, "C10": 0.01, "C11": -0.21, "C12": -0.02, "C13": 0.01, "C14": -0.01, "C15": -0.02, "H1": 0.49, "H2": 0.47, "H3": 0.12, "H4": 0.65, "H5": 0.11, "H6": 0.1, "H7": 0.1, "H8": 0.07, "H9": 0.07, "O1": -1.23, "O2": -1.2, "O3": -1.38, "O4": -1.37, "N1": -1.32, "N2": -1.44}, "mean_basin_volumes_Å3": {"C": 9.7, "H": 5.0, "O": 17.3, "N": 13.1, "S": 5.5, "Br": 35.1}}, "structure": {"cell": {"a": 7.205, "b": 8.701, "c": 12.908, "alpha": 82.31, "beta": 85.84, "gamma": 89.89}, "sites": [["C", "2i", 0.0166, 0.2267, 0.3934], ["C", "2i", 0.0353, 0.7271, 0.4241], ["C", "2i", 0.0726, 0.6345, 0.7747], ["C", "2i", 0.0889, 0.7125, 0.5261], ["C", "2i", 0.1211, 0.659, 0.8787], ["C", "2i", 0.1222, 0.1877, 0.5994], ["C", "2i", 0.1771, 0.1446, 0.4219], ["C", "2i", 0.1955, 0.5403, 0.9434], ["C", "2i", 0.23, 0.122, 0.5238], ["C", "2i", 0.2734, 0.5643, 0.0414], ["C", "2i", 0.3049, 0.7147, 0.0654], ["C", "2i", 0.325, 0.4387, 0.1124], ["C", "2i", 0.3769, 0.7401, 0.1582], ["C", "2i", 0.3982, 0.4637, 0.2053], ["C", "2i", 0.4213, 0.6134, 0.2292], ["H", "2i", -0.0253, 0.837, 0.9432], ["H", "2i", 0.0342, 0.8657, 0.7418], ["H", "2i", 0.118, 0.678, 0.3636], ["H", "2i", 0.1499, 0.402, 0.8491], ["H", "2i", 0.3107, 0.3217, 0.0936], ["H", "2i", 0.3519, 0.0548, 0.5438], ["H", "2i", 0.4022, 0.8579, 0.1721], ["H", "2i", 0.4396, 0.3651, 0.2588], ["H", "2i", 0.4793, 0.6318, 0.3018], ["O", "2i", 0.067, 0.5028, 0.7476], ["O", "2i", 0.205, 0.3969, 0.9189], ["O", "2i", 0.2089, 0.0063, 0.0145], ["O", "2i", 0.435, 0.886, 0.8962], ["N", "2i", 0.0373, 0.7659, 0.7091], ["N", "2i", 0.1006, 0.8104, 0.9083], ["S", "2i", 0.2726, 0.8725, 0.9684], ["Br", "2i", 0.1845, 0.1451, 0.7401], ["Br", "2i", 0.3257, 0.6248, 0.5484], ["Br", "2i", 0.3281, 0.0587, 0.3186]], "relaxed_in": "r²SCAN+rVV10", "starting_structure": "a measured one from the Crystallography Open Database"}, "ground_state": {"method": "r²SCAN+rVV10", "program": "our DFT code", "energy_above_hull_meV_per_atom": 306, "magnetic_order": "none"}, "notes_on_the_results": {"notes": ["The remaining notes are on the crystal's structure and ground state.", "Its volume ends 6% smaller than in the measured structure from which it began. The calculation leaves out thermal and zero-point expansion."]}, "run_times": {"this_property": ["Our DFT code, r²SCAN+rVV10 single point with Bader charges (68 atoms, 60 k-points): 32 s on 16 vCPUs (AMD EPYC)."]}}